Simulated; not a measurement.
{"formula": "AuTeSe", "space_group": "P2/c", "property": "electric field gradients and quadrupole couplings", "method": {"name": "r²SCAN+rVV10", "program": "dft", "known_error": "These runs use's own PAW data, which differ from the ground state's."}, "notes": ["The gradients are for atoms at rest. Vzz is the tensor's principal value of largest size. A coupling is the size of eQVzz/h, for the isotope's tabulated quadrupole moment Q (Stone, IAEA, INDC(NDS)-0833, 2021). A site's number counts its element's sites in the structure's order.", "Spin–orbit coupling is left out, which can move the gradients at and beside Au and Te. In our tests it moved some heavy elements' by next to nothing, and Bi's in Bi₂Se₃ by over half."], "caution": "Some of these results are doubtful; see the notes after them.", "structure": {"cell": {"a": 8.505, "b": 4.323, "c": 9.809, "beta": 124.49}, "sites": [["Au", "2a", 0, 0, 0], ["Au", "2f", 0.5, 0.4622, 0.25], ["Te", "4g", 0.3117, 0.0352, 0.8109], ["Se", "4g", 0.1918, 0.3969, 0.9612]], "relaxed_in": "r²SCAN+rVV10", "starting_structure": "a calculated one, made by putting other elements into a structure from the Materials Project or the Crystallography Open Database and relaxing it with the learned potential PET-OMat"}, "values": {"sites": {"Au1": {"Vzz_1e21_V_per_m2": 19.5, "asymmetry": 0.21, "Vzz_axis": "at 89° to its shortest bond (to Se)", "isotope": "197Au", "quadrupole_coupling_size_MHz": 258, "highest_NQR_line_MHz": 130}, "Au2": {"Vzz_1e21_V_per_m2": -12.0, "asymmetry": 0.5, "Vzz_axis": "towards a neighbouring Se", "isotope": "197Au", "quadrupole_coupling_size_MHz": 159, "highest_NQR_line_MHz": 82.7}, "Te": {"Vzz_1e21_V_per_m2": 56.4, "asymmetry": 0.91}, "Se": {"Vzz_1e21_V_per_m2": -15.7, "asymmetry": 0.32}}}, "ground_state": {"method": "r²SCAN+rVV10", "program": "dft", "energy_above_hull_meV_per_atom": 41, "magnetic_order": "none"}, "notes_on_the_results": {"notes": ["By Löwdin's projections in the DFT code, Au1's d orbitals hold 9.54 electrons, and dxy + dx²−y² − (dxz + dyz)/2 − dz² is −0.27, with z along the axis of Vzz; Au2's d orbitals hold 9.61 electrons, and dxy + dx²−y² − (dxz + dyz)/2 − dz² is +0.11, with z along the axis of Vzz. These counts move charge from anions to cations, so they compare only between sites with like neighbours, and to about 0.03 electron. A positive imbalance makes Vzz more positive, but uneven p orbitals, which aren't counted, often outweigh it.", "The gradient at Au1 and Au2 is less sure than the known error says. Those of linear gold(I) were 11 to 38% too small, and those of square-planar gold(III) up to 1.9 mm/s off, most of all where the measured one is near zero.", "At Te and Se, a coarser mesh of k-points may change the gradient by up to a quarter, or by 0.04 × 10²¹ V/m² where it is small.", "Where the asymmetry is near 1, Vzz's sign and axis say little."]}, "run_times": {"this_property": ["r²SCAN+rVV10 single point with electric field gradients (12 atoms, 672 k-points): 44 s on 16 vCPUs (Intel Xeon).", "r²SCAN+rVV10 single point with electric field gradients on a coarser k-mesh as a check (12 atoms, 300 k-points): 42 s on 4 vCPUs (Intel Xeon).", "r²SCAN+rVV10 single point (12 atoms, 300 k-points): 22 s on 16 vCPUs (AMD EPYC).", "Together these used 20 vCPU-minutes."]}}